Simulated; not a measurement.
{"formula": "DyMn2", "space_group": "Fd-3m", "property": "relaxed structure and formation energy", "method": {"name": "r²SCAN", "program": "our DFT code", "known_error": "On magnetic metals in our tests, it missed measured formation enthalpies by 0.08 eV per atom and volumes by 2% on average. Its competing phases and elements may have used any of our builds. Put on one zero, their energies agreed within 0.13 meV per atom in nine of ten, but about one magnetic run in fifty ended in another state."}, "notes": ["A learned potential took the relaxation's first steps, and DFT finished it. No distortion of lower symmetry was looked for, except any that an order of spins or orbitals brings, so the crystal may be unstable against one.", "The hull is built from a list of measured and predicted phases of these elements, in the same method. Most of those were relaxed by a learned potential and then loosely by DFT, which in a few left the potential's cell as it was.", "The states at the Fermi level are averaged over about 0.1 eV.", "Dy is calculated as trivalent, with its 4f electrons held in the core, so their moment and levels are left out. Its PAW file is pslibrary's, regenerated with an added f projector that was set by agreement with VASP.", "Holding 4f in the core leaves false steps in formation energy from one lanthanide to the next. The energy above the hull mostly cancels these steps. A frozen 4f shell overstates the lanthanides' contraction.", "r²SCAN can give a metal moments that are too large, or that the real one lacks, and can choose the wrong order.", "r²SCAN's large moments on Mn made several metals' volumes over 5% too large in our tests."], "caution": "Some of these results are doubtful; see the notes after them.", "values": {"formation_energy_eV_per_atom": -0.097, "energy_above_hull_meV_per_atom": 0, "band_gap_eV": 0.0, "states_at_fermi_level_per_eV_per_atom": 0.68, "unenhanced_sommerfeld_coefficient_mJ_per_K2_per_mol_of_atoms": 1.6, "density_g_per_cm3": 7.58, "volume_Å3_per_atom": 19.89, "magnetic_order_without_4f_moments": "antiferromagnetic", "kind_of_order_is_decided_in_this_method": true, "net_moment_without_4f_moments_μB_per_formula_unit": 0.0, "dimensions_of_bonding": 3, "is_polar": false, "nearest_neighbours_Å": {"Mn–Mn": 2.76, "Dy–Mn": 3.24}, "neighbours": {"Dy": "12 Mn at 3.24 Å and 4 Dy at 3.38 Å", "Mn": "6 Mn at 2.76 Å and 6 Dy at 3.24 Å [icosahedron]"}, "lowest_mixture_of_other_formulas": [{"formula": "Dy2Mn7", "space_group": "C2", "share_of_atoms": 0.857, "formation_energy_eV_per_atom": -0.075, "structure_is_by_analogy": true}, {"formula": "Dy", "share_of_atoms": 0.143}], "energy_above_that_mixture_meV_per_atom": -33}, "structure": {"origin_choice": 2, "cell": {"a": 7.815}, "sites": [["Dy", "8a", 0.125, 0.125, 0.125], ["Mn", "16d", 0.5, 0.5, 0.5]], "relaxed_in": "r²SCAN", "before_relaxation": {"source": "a calculated one from the Materials Project", "space_group": "Fd-3m", "origin_choice": 2, "cell": {"a": 7.221}, "sites": [["Dy", "8a", 0.125, 0.125, 0.125], ["Mn", "16d", 0.5, 0.5, 0.5]]}}, "measured": ["The measured bulk modulus is 63 GPa, fitted with a large pressure derivative of 6.1, at room temperature, by x-ray diffraction under pressure (Reiß, thesis, 2000)."], "notes_on_the_results": {"notes": ["The formation energy is relative to hcp Dy (taken without spin, though weak 5d moments would lower that metal by about 20 meV per atom in r²SCAN with 4f frozen) and antiferromagnetic δ-Mn (lower in r²SCAN than its usual form).", "Another structure of this formula, one from the Materials Project in space group Cmcm, lies 12 meV per atom above the crystal.", "The relaxed crystal is itself among the listed phases, one from the Materials Project, and the Materials Project or the COD lists a sample in its space group.", "In its magnetic order, a distortion strains the crystal by up to 0.8% and shifts atoms by up to 0.07 Å, which is averaged out in the structure that is given."]}, "run_times": {"relaxation_and_ground_state": ["The learned potential PET-OMat, first guess at the structure, which DFT may not use (6 atoms): 7 s on 4 vCPUs (AMD EPYC).", "Our DFT code, r²SCAN single point, 3 runs (6 atoms, spin-polarised): from 9 s (5×5×5 k-mesh) to 13 s (8×8×8 k-mesh, light settings) on 4 vCPUs (AMD EPYC), summing to 34 s.", "Our DFT code, r²SCAN relaxation (6 atoms, 7×7×7 k-mesh, spin-polarised, 6 steps): 17 s on 4 vCPUs (AMD EPYC).", "Our DFT code, r²SCAN relaxation, 2 runs (12 atoms, 150 k-points, spin-polarised): 24 s (6 steps) and 25 s (7 steps) on 16 vCPUs (AMD EPYC).", "Our DFT code, r²SCAN single point, 13 runs (spin-polarised): from 8 s (6 atoms, 7×7×7 k-mesh, light settings) to 50 s (12 atoms, 256 k-points, light settings) on 4 vCPUs (AMD EPYC), summing to 4.8 min.", "Our DFT code, r²SCAN single point, 2 runs (12 atoms, spin-polarised): 13 s (256 k-points, light settings) and 22 s (392 k-points) on 16 vCPUs (AMD EPYC).", "Our DFT code, r²SCAN single point with band energies (12 atoms, 392 k-points, bands at 100 k-points, spin-polarised): 34 s on 16 vCPUs (AMD EPYC).", "Together these used 55 vCPU-minutes."]}}